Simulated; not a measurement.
{"what": "The passage of one Na atom through monolayer 1H-WSe₂ with O in place of one Se of the upper face.", "series": ["Metals through monolayer 1H-WSe₂ with O in place of one Se of the upper face (the metal changes)", "Na through openings in monolayer 1H-WSe₂ (the opening changes)", "Na through sheets with O in place of one chalcogen of the upper face (the sheet changes)"], "method": "Plane-wave PAW DFT in our DFT code, with a smooth cutoff about 540 eV, Gaussian smearing of 0.01 eV, a dipole correction and a search for lower electronic states at each minimum and top. Structures, and every value that names no other method, are from r²SCAN+rVV10 on Γ alone, at its own lattice constant. The values of HSE06+rVV10, rev-vdW-DF2, RPBE are single points at those structures, and not their own minima or saddles. HSE06's rVV10 has our DFT code's own fitted damping. RPBE has no dispersion. Each value under energies includes the change that r²SCAN+rVV10 gave on a Γ-centred 3×3 k-mesh. The periodic cell is neutral, with one guest, and the sheet free-standing, with no substrate, metal film or field. Energies are static, with no zero-point or thermal terms, and with collinear spin and no spin–orbit coupling.", "search": "The learned potential PET-MAD-S 1.6 proposed the structures: it dropped the atom on up to ten spots of each face (or of one, where they're alike) and put it at 16 random places in the sheet, all within 2.5 Å of the defect's middle, and relaxed 14 ways through, of which 3 had their minima relaxed in DFT. The minima and tops given here were then relaxed in r²SCAN+rVV10, with every atom free and the cell fixed, the tops by a climbing elastic band. The atom was also dropped into the widest channel in r²SCAN+rVV10 itself. The path is the lowest over all those hops, which may be joined through copies by symmetry. Hops that looked far lower than the highest weren't climbed. No path was tried on which the atom stays behind in place of one of the sheet's, so a lower route may exist. The landings and the path were chosen on the coarser k-mesh. In choosing the deepest minimum, one more within 0.15 eV of the lowest was also compared on the finer one.", "lab_check": "The barriers are unchecked, as we found no measured one for a metal's passage through a known opening. Against related measurements, mostly on supported sheets or bulk crystals, r²SCAN+rVV10 missed two of our marks. Taking a top under the free atom's energy plus 0.3 eV as passable, it gave 4 of 5 reported outcomes (3 of them inferred with DFT's help), but not the only one that was blocked, Au at bilayer silica. For K on graphene it gave a binding 46% (0.46 eV) stronger, and a height just over 7% lower, than those on graphite, against marks of 25% and 7%. It met our marks on 6 bond lengths in graphene's holes (1.2% off on average; 4 are EXAFS fits of N-doped carbon powders) and on adatoms' sites and magnetism (5 of 6 right, but not Co's site).", "known_errors": "The search can miss a lower path or minimum. A second one, with other random starts and twice the effort, moved 5 of 58 random cases' barriers by over 0.1 eV: one down by 0.4 eV (53%), and four up by 8 to 14%. Another learned potential led DFT to a barrier over 0.1 eV lower in 2 of 27 (by 4 to 5%), and to such a deeper minimum in 1 of 28 (by 7% of its binding). Cells about twice as large moved 10 barriers by 0.05 eV on average (1.5% of their mean, but 45% of the smallest), and their binding energies by up to 7%, though the cases that depend most on the k-mesh weren't among them. In 4 cases VASP, on the same structures, differed by up to 0.02 eV in the barrier (at most 8%) and up to 0.13 eV in the binding energy (29% of that one).", "definitions": "A minimum counts if the guest has pulled none of the sheet's atoms from its place and lies within 3.3 Å of the defect's axis, or else only where no other was found. A landing is the lowest such one that an atom dropped from that side relaxed into, which can lie within the sheet, or at which the proposed paths stopped at over 2.2 Å from the middle on that side, if the way from there has the same top. A barrier is the path's top over that landing, so it leaves out the energy to get away again afterwards. The binding energy is the free atom's and the empty sheet's, less that of the deepest minimum that counts, which needn't lie on the path. A height is over the sheet's middle plane, as that lies about the atom. The solid metal is bcc Na.", "empty_sheet": {"cell": "W27Se53O1", "unstrained_lattice_constant_A": 3.299, "faces_are_alike": false, "widest_straight_channel_radius_to_the_nuclei_A": 1.84, "cell_moment_muB": {"r²SCAN+rVV10": 0.0, "HSE06+rVV10": 0.0, "rev-vdW-DF2": 0.0, "RPBE": 0.0}, "highest_filled_and_lowest_empty_level_from_the_upper_vacuum_eV": {"r²SCAN+rVV10": [-5.39, -3.72], "HSE06+rVV10": [-5.61, -3.57]}, "about": "This is the lowest form that was found from starts near the plain cut. One whose atoms have hopped to other sites could be lower.", "largest_move_as_the_opening_relaxed_A": 0.24}, "free_atom_moment_muB": {"r²SCAN+rVV10": 1.0, "HSE06+rVV10": 1.0, "rev-vdW-DF2": 1.0, "RPBE": 1.0}, "energies": {"barrier_from_above_eV": {"r²SCAN+rVV10": 5.77, "HSE06+rVV10": 5.66, "rev-vdW-DF2": 5.68, "RPBE": 5.66}, "barrier_from_below_eV": {"r²SCAN+rVV10": 5.27, "HSE06+rVV10": 5.18, "rev-vdW-DF2": 5.22, "RPBE": 5.25}, "binding_energy_eV": {"r²SCAN+rVV10": 1.28, "HSE06+rVV10": 1.2, "rev-vdW-DF2": 0.96, "RPBE": 0.56}, "top_over_the_free_atom_eV": {"r²SCAN+rVV10": 4.49, "HSE06+rVV10": 4.47, "rev-vdW-DF2": 4.72, "RPBE": 5.1}, "deepest_minimum_over_the_solid_metal_eV": {"r²SCAN+rVV10": -0.15}, "top_over_the_solid_metal_eV": {"r²SCAN+rVV10": 5.62}, "deepest_minimum_over_an_adatom_on_the_perfect_sheet_eV": {"r²SCAN+rVV10": -0.48, "HSE06+rVV10": -0.46, "rev-vdW-DF2": -0.44, "RPBE": -0.39}, "top_over_an_adatom_on_the_perfect_sheet_eV": {"r²SCAN+rVV10": 5.29, "HSE06+rVV10": 5.2, "rev-vdW-DF2": 5.24, "RPBE": 5.27}}, "agreement": {"barrier_from_above": "The 4 functionals span 0.11 eV (2% of r²SCAN+rVV10's value), and agree on the sign.", "binding_energy": "The 4 functionals span 0.72 eV (56% of r²SCAN+rVV10's value), and agree on the sign.", "top_over_the_free_atom": "The 4 functionals span 0.63 eV (14% of r²SCAN+rVV10's value), and agree on the sign."}, "rates": {"about": "log₁₀ of the passages a second of an atom at the upper landing, by Arrhenius's law with an assumed, and not calculated, attempt frequency of 10¹³ per second. It leaves out getting away on the far side, and the atom's leaving by easier ways.", "at_100_C": {"r²SCAN+rVV10": -64.9, "HSE06+rVV10": -63.4, "rev-vdW-DF2": -63.7, "RPBE": -63.4, "spread_in_decades": 1.5}, "at_400_C": {"r²SCAN+rVV10": -30.2, "HSE06+rVV10": -29.4, "rev-vdW-DF2": -29.5, "RPBE": -29.4, "spread_in_decades": 0.8}}, "landing_from_above": {"height_A": 3.17, "nearest_neighbours_A": {"O": [2.19], "Se": [3.06], "W": [3.37]}, "guest_hirshfeld_moment_muB": 0.0, "guest_bader_charge_e": 0.92, "largest_move_of_a_sheet_atom_A": 0.02, "cell_moment_muB": {"r²SCAN+rVV10": 1.0, "HSE06+rVV10": 1.0, "rev-vdW-DF2": 1.0, "RPBE": 1.0}, "about_the_moments": "On the finer k-mesh r²SCAN+rVV10 gives the cell 0.56 μB, so these moments, and the splitting of any levels, come partly from the coarser one.", "highest_filled_and_lowest_empty_level_from_the_upper_vacuum_eV": {"r²SCAN+rVV10": [-3.29, -3.22], "HSE06+rVV10": [-3.35, -3.09]}}, "landing_from_below": {"height_A": -3.76, "nearest_neighbours_A": {"Se": [2.85, 2.85, 2.88]}, "guest_hirshfeld_moment_muB": 0.0, "guest_bader_charge_e": 0.9, "largest_move_of_a_sheet_atom_A": 0.04, "cell_moment_muB": {"r²SCAN+rVV10": 1.0, "HSE06+rVV10": 1.0, "rev-vdW-DF2": 1.0, "RPBE": 1.0}, "about_the_moments": "On the finer k-mesh r²SCAN+rVV10 gives the cell 0.56 μB, so these moments, and the splitting of any levels, come partly from the coarser one.", "highest_filled_and_lowest_empty_level_from_the_upper_vacuum_eV": {"r²SCAN+rVV10": [-3.84, -3.74], "HSE06+rVV10": [-3.91, -3.61]}}, "top_of_the_path": {"height_A": -0.92, "nearest_neighbours_A": {"O": [2.23], "Se": [2.42, 2.68, 2.68], "W": [2.59, 2.94, 2.99]}, "guest_hirshfeld_moment_muB": 0.01, "guest_bader_charge_e": 0.79, "sheet_bonds_opened": ["O–W from 2.06 to 3.84 Å", "Se–W from 2.54 to 5.00 Å"], "sheet_bonds_made": ["Se–W from 4.29 to 2.65 Å", "Se–W from 4.23 to 2.65 Å"], "largest_move_of_a_sheet_atom_A": 1.73, "cell_moment_muB": {"r²SCAN+rVV10": 1.0, "HSE06+rVV10": 1.0, "rev-vdW-DF2": 1.0, "RPBE": 1.0}, "highest_filled_and_lowest_empty_level_from_the_upper_vacuum_eV": {"r²SCAN+rVV10": [-4.81, -4.42], "HSE06+rVV10": [-5.04, -4.26]}, "energy_of_bending_the_sheet_alone_eV": 5.94}, "path": {"about": "From above to below, in r²SCAN+rVV10, without the finer mesh. Energies count from the landing from above, and the images' include the smearing's entropy.", "steps": [{"minimum_eV": 0.0, "height_A": 3.17, "nearest_neighbours_A": {"O": [2.19], "Se": [3.06], "W": [3.37]}}, {"hop": "climbed", "top_eV": 5.84, "images_height_A": [3.17, 3.07, 2.85, 1.9, 0.38, -0.92, -2.91, -3.64, -3.76], "images_eV": [0.0, 0.4, 3.17, 4.28, 5.64, 5.84, 4.57, 3.84, 0.5], "images_cell_moment_muB": [1.0, 1.0, 1.0, 1.0, 1.0, 1.0, 1.0, 1.0, 1.0]}, {"minimum_eV": 0.5, "height_A": -3.76, "nearest_neighbours_A": {"Se": [2.85, 2.85, 2.88]}}], "crosses_this_far_from_the_axis_A": 1.2, "higher_paths_tops_eV": [6.67, 6.72]}, "structures": {"about": "Cartesian positions in Å, from r²SCAN+rVV10, of the guest and of 24 of the sheet's atoms about its way.", "cell": [[14.846, 8.572, 0.0], [-14.846, 8.572, 0.0], [0.0, 0.0, 17.0]], "empty": ["W 3.28 -1.89 -0.03", "W 1.55 0.89 -0.09", "Se 3.20 0.01 1.63", "Se 3.30 0.01 -1.69", "W 4.93 0.96 0.00", "W -1.55 0.89 -0.09", "O 0.00 0.00 0.94", "Se 0.00 0.00 -1.90", "Se -1.61 2.77 1.63", "Se -1.66 2.85 -1.69", "W 0.00 3.79 -0.03", "Se 1.61 2.77 1.63", "Se 1.66 2.85 -1.69", "W 3.29 3.79 0.00", "Se 4.93 2.85 1.68", "Se 4.95 2.86 -1.65", "W -3.28 -1.89 -0.03", "Se -1.59 -2.78 1.63", "Se -1.64 -2.86 -1.69", "W 0.00 -1.79 -0.09", "Se 1.59 -2.78 1.63", "Se 1.64 -2.86 -1.69", "Se -3.20 0.01 1.63", "Se -3.30 0.01 -1.69"], "landing_from_above": ["Na 0.52 0.31 3.05", "W 3.28 -1.90 -0.03", "W 1.55 0.90 -0.11", "Se 3.21 0.00 1.62", "Se 3.31 0.01 -1.69", "W 4.94 0.97 0.01", "W -1.57 0.90 -0.11", "O -0.01 -0.01 0.94", "Se 0.00 0.00 -1.89", "Se -1.61 2.77 1.63", "Se -1.67 2.85 -1.70", "W -0.01 3.79 -0.03", "Se 1.61 2.78 1.62", "Se 1.66 2.86 -1.69", "W 3.31 3.79 0.01", "Se 4.94 2.85 1.68", "Se 4.96 2.86 -1.65", "W -3.28 -1.90 -0.03", "Se -1.60 -2.78 1.62", "Se -1.64 -2.87 -1.70", "W 0.00 -1.81 -0.11", "Se 1.59 -2.78 1.63", "Se 1.64 -2.87 -1.70", "Se -3.21 0.00 1.62", "Se -3.31 0.01 -1.70"], "landing_from_below": ["Na 1.81 1.05 -3.85", "W 3.27 -1.92 -0.03", "W 1.54 0.89 -0.11", "Se 3.20 0.01 1.60", "Se 3.32 0.00 -1.67", "W 4.96 0.98 0.00", "W -1.57 0.91 -0.10", "O -0.01 -0.01 0.90", "Se -0.03 -0.02 -1.91", "Se -1.61 2.76 1.63", "Se -1.68 2.86 -1.70", "W -0.03 3.79 -0.03", "Se 1.61 2.77 1.60", "Se 1.66 2.88 -1.67", "W 3.32 3.80 0.00", "Se 4.94 2.85 1.68", "Se 4.97 2.87 -1.66", "W -3.28 -1.89 -0.03", "Se -1.59 -2.78 1.62", "Se -1.64 -2.88 -1.69", "W 0.00 -1.81 -0.10", "Se 1.59 -2.78 1.63", "Se 1.63 -2.88 -1.70", "Se -3.20 0.01 1.62", "Se -3.31 0.01 -1.69"], "top_of_the_path": ["Na 1.03 0.62 -1.13", "W 3.39 -1.98 -0.02", "W 3.03 1.77 0.06", "Se 3.40 -0.09 1.69", "Se 3.57 -0.06 -1.66", "W 5.31 0.70 0.08", "W -1.79 0.78 -0.31", "O -0.25 -0.18 0.51", "Se -0.72 -0.42 -2.43", "Se -1.57 2.60 1.51", "Se -1.65 2.82 -1.77", "W -0.02 3.85 -0.05", "Se 1.64 3.02 1.69", "Se 1.76 3.14 -1.70", "W 3.26 4.27 0.07", "Se 4.85 2.80 1.68", "Se 4.89 2.82 -1.51", "W -3.41 -1.98 -0.10", "Se -1.71 -2.83 1.57", "Se -1.88 -3.08 -1.81", "W -0.30 -1.92 -0.29", "Se 1.47 -2.65 1.49", "Se 1.61 -2.80 -1.73", "Se -3.28 -0.06 1.55", "Se -3.58 -0.08 -1.80"]}, "run_times": ["relaxation with r²SCAN+rVV10 in our DFT code (3 atoms): 8 s on 8 vCPUs (AMD EPYC).", "starting structures, relaxed by the learned potential PET-MAD-S 1.6 (81 atoms): 41 s on 4 vCPUs (AMD EPYC).", "r²SCAN+rVV10 relaxations in our DFT code, with searches for lower electronic states, 13 runs (81 to 82 atoms): 166 to 2,330 s each on 16 vCPUs (AMD EPYC, Intel Xeon).", "a search for resting places and paths, by the learned potential PET-MAD-S 1.6 (82 atoms): 976 s on 8 vCPUs (Intel Xeon).", "r²SCAN+rVV10 climbing elastic band in our DFT code, with a search for lower electronic states at its top, 3 runs (82 atoms): 2,576 to 6,560 s each on 16 vCPUs (AMD EPYC, Intel Xeon).", "single points in our DFT code, with searches for lower electronic states, by r²SCAN+rVV10, rev-vdW-DF2, RPBE, 6 runs (1 to 82 atoms): 58 to 9,829 s each on 16 vCPUs (AMD EPYC, AMD EPYC 9755, Intel Xeon).", "HSE06+rVV10 single point in our DFT code, started from r²SCAN+rVV10's, with searches for lower electronic states, 3 runs (82 atoms): 72 to 147 s each on one H100.", "single points in our DFT code, with searches for lower electronic states, by r²SCAN+rVV10 (81 atoms): 267 s on 16 vCPUs (AMD EPYC).", "HSE06+rVV10 single point in our DFT code, started from r²SCAN+rVV10's, with searches for lower electronic states, 2 runs (1 to 81 atoms): 13 to 51 s each on one H200.", "r²SCAN+rVV10 relaxation of the solid metal in our DFT code (1 atoms): 17 s on 8 vCPUs (AMD EPYC)."]}